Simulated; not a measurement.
{"formula": "SrGe", "space_group": "Pnma", "property": "Bader charges", "method": {"name": "r²SCAN, with Bader's analysis of the density", "program": "our DFT code", "known_error": "In our tests on over 100 crystals, our DFT code's and VASP's mean charges of an element differed by 0.01 e in the median, and by about 0.3 e at most, in perchlorates, where our DFT code's match a calculation with all the electrons."}, "notes": ["A Bader charge is not an oxidation state: in a salt it's usually smaller, and in an alloy it also counts how the atoms share the space.", "Our own script averages the atoms' charges, and gives any maximum of the density on a bond between two like atoms of a non-metal or metalloid to those atoms.", "Electrons between the atoms, as in an electride, count as an atom's unless the density has a maximum there."], "values": {"mean_charges_e": {"Sr": 1.3, "Ge": -1.3}, "mean_basin_volumes_Å3": {"Sr": 21.7, "Ge": 35.6}}, "structure": {"cell": {"a": 8.951, "b": 4.164, "c": 6.148}, "sites": [["Sr", "4c", 0.1816, 0.25, 0.1134], ["Ge", "4c", 0.0368, 0.25, 0.6172]], "relaxed_in": "r²SCAN", "starting_structure": "a calculated one from the Alexandria database"}, "ground_state": {"method": "r²SCAN", "program": "our DFT code", "energy_above_hull_meV_per_atom": 15, "magnetic_order": "none"}, "notes_on_the_results": {"notes": ["The remaining notes are on the crystal's structure and ground state.", "The crystal lies 15 meV per atom above another structure of this formula, a measured one (COD 2311053) in space group Cmcm."]}, "run_times": {"this_property": ["Our DFT code, r²SCAN single point with Bader charges (8 atoms, 384 k-points): 25 s on 4 vCPUs (AMD EPYC)."]}}